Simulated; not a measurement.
{"formula": "Sr2Nb2O7", "space_group": "Cmc2_1", "property": "surface energy and band edges", "of": {"face": "(1 0 0)", "termination": "Sr2Nb2O7, with Sr2Nb2O7 at 1.98 Å beneath it as cut"}, "method": {"name": "r²SCAN on a slab", "program": "dft"}, "notes": ["The slab is bare and stoichiometric. A learned potential (PET-OMat) chose its cut and starting positions, from which r²SCAN relaxed it, with its middle held.", "The remaining notes are on the crystal's structure and ground state.", "In a wide-gap oxide of Ti, V, Nb, Ta, Mo or W, the gap in r²SCAN is typically 0 to 15% below the measured edge of absorption, by our tests."], "caution": "Some of these results are doubtful; see the notes after them.", "structure": {"cell": {"a": 3.961, "b": 26.88, "c": 5.736}, "sites": [["Sr", "4a", 0, 0.0515, 0], ["Sr", "4a", 0, 0.2078, 0.4339], ["Nb", "4a", 0, 0.3383, 0.4677], ["Nb", "4a", 0, 0.4419, 0.9989], ["O", "4a", 0, 0.0486, 0.5265], ["O", "4a", 0, 0.1508, 0.0029], ["O", "4a", 0, 0.2855, 0.6798], ["O", "4a", 0, 0.3001, 0.2056], ["O", "4a", 0, 0.3895, 0.7947], ["O", "4a", 0, 0.4073, 0.3027], ["O", "4a", 0, 0.4924, 0.752]], "relaxed_in": "r²SCAN", "starting_structure": "a measured one from the Crystallography Open Database", "slab": {"atoms": 198, "thickness_A": 17.8, "surface_cell": {"a": 5.74, "b": 26.88, "gamma": 90.0}}}, "values": {"surface_energy_J_per_m2": null, "ionisation_energy_eV": null, "electron_affinity_eV": null}, "ground_state": {"method": "r²SCAN", "program": "dft", "energy_above_hull_meV_per_atom": 0, "magnetic_order": "none"}, "notes_on_the_results": {"notes": ["More than 3.5 Å below the face, neighbouring atoms move 0.5 Å against each other as the slab relaxes, so it may no longer be a piece of this crystal. So its figures are unreliable, and none is given as a value.", "The cut breaks 15.6 Sr–O (2.47 to 3.05 Å) and 5.2 Nb–O (2.00 to 2.01 Å) bonds per nm², besides 2.6 Sr–O (3.38 Å) contacts, for the two new faces together."], "on_the_method": {"known_error": "None applies, since it gives no value."}}, "run_times": {"this_property": ["The learned potential PET-OMat, first guess at the structure, which DFT may not use (22 atoms): 9 s on 4 vCPUs (Intel Xeon).", "The learned potential PET-OMat, screening and relaxations of candidate slabs, 4 runs: from 8 s (at most 128 atoms) to 10 min (at most 128 atoms, 13 faces) on 16 vCPUs, summing to 15 min.", "r²SCAN relaxation in a fixed cell, 6 runs (cell with vacuum): from 43 s (22 atoms, 15 k-points, 7 steps) to 92 min (198 atoms, 3 k-points, 14 steps) on 16 vCPUs (AMD EPYC), summing to 2.6 h.", "r²SCAN single point, 4 runs (22 atoms): from 19 s (12 k-points, cell with vacuum) to 32 s (64 k-points) on 4 vCPUs (AMD EPYC), summing to 1.7 min.", "r²SCAN single point, 7 runs: from 9 s (22 atoms, 52 k-points) to 11 min (198 atoms, 4 k-points, cell with vacuum) on 16 vCPUs (AMD EPYC), summing to 25 min.", "r²SCAN single point with band energies, 3 runs (cell with vacuum): from 2.6 min (44 atoms, 24 k-points, bands at 33 k-points) to 44 min (198 atoms, 4 k-points, bands at 13 k-points) on 16 vCPUs, summing to 71 min.", "r²SCAN single point with band energies (22 atoms, 36 k-points, bands at 1 k-point): 21 s on 4 vCPUs (AMD EPYC).", "HSE06 single point with band energies (22 atoms, 36 k-points, bands at 1 k-point): 80 s on 16 vCPUs (AMD EPYC).", "HSE06 single point (22 atoms, 12 k-points, cell with vacuum): 80 s on 16 vCPUs (AMD EPYC).", "HSE06 single point (88 atoms, 3 k-points, cell with vacuum): 44 min on 32 vCPUs (AMD EPYC).", "Together these used 96 vCPU-hours.", "These runs were for 3 cuts of its faces together."]}}